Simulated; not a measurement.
{"formula": "SrZnAsF", "space_group": "P4/nmm", "property": "point defect", "of": {"defect": "Li on Sr's site"}, "method": {"name": "r²SCAN supercell at one k-point, searched from several starting structures in PBEsol, corrected for its size, and set against HSE06's band edges", "program": "VASP 6.6.1, with our DFT code for the band edges and the permittivity, and pydefect 0.10.1 for the correction", "known_error": "Twenty-four acceptors' levels were 0.26 eV from measured ones on average, and mostly too deep; formation energies were 0.5 eV off for Schottky and Frenkel pairs, nearly all in halides, and a like calculation of neutral oxygen vacancies was 0.8 eV off."}, "notes": ["Charges from +1 to −1 were calculated, in a supercell of 64 atoms whose images lie 11.6 Å apart. There, at one mean-value k-point, away from Γ, VASP relaxed seven defect structures with PBEsol, and then, with r²SCAN, the best at each charge that the defect held. A relaxation stops, often at its first step in the second functional, once it is predicted to gain under 4 meV more in the first or 8 meV in the second, and that gain is counted. One that runs out of steps may have up to 50 meV left. The size correction (after Kumagai and Oba) uses a static permittivity of 13.1 to 17.0 by axis.", "Only the nearest neighbours are listed, so longer bonds may be left out."], "structure": {"origin_choice": 2, "cell": {"a": 4.099, "c": 9.124}, "sites": [["Sr", "2c", 0.25, 0.25, 0.3468], ["Zn", "2a", 0.75, 0.25, 0], ["As", "2c", 0.25, 0.25, 0.8318], ["F", "2b", 0.75, 0.25, 0.5]], "relaxed_in": "r²SCAN", "starting_structure": "a calculated one from the Materials Project"}, "values": {"host_band_gap_eV": 1.5, "stable_charges": [0, -1], "transition_levels": [{"charges": "0/-1", "above_valence_band_eV": 0.04, "below_conduction_band_eV": 1.46, "kind": "shallow acceptor"}], "formation_energy_with_fermi_level_at_valence_band_top_eV": {"0": 1.11, "-1": 1.15}, "formation_energy_with_fermi_level_in_mid_gap_eV": 0.4, "growth_for_these_energies": {"favours_the_defect": "most", "chemical_potentials_from_elements_at_0_K_eV": {"Li": -1.51, "Sr": -3.19}, "in_equilibrium_with": ["solid Zn₃As₂ from the Materials Project", "solid ZnAs₂ from the Materials Project", "solid LiF from the Materials Project"]}}, "ground_state": {"method": "r²SCAN", "program": "our DFT code", "energy_above_hull_meV_per_atom": 0, "magnetic_order": "none"}, "notes_on_the_results": {"notes": ["Aligned by the mean electrostatic potential, HSE06's valence-band top lies 0.22 eV below r²SCAN's, and its conduction-band bottom 0.21 eV above r²SCAN's, whose gap is 1.07 eV with the supercell's settings. Unless it is said below, a deep level stays put while those edges move, so its depth changes by that edge's shift.", "The level (0/−1) is shallow: no deeper state of its hole was found by a search that began in PBEsol, and a hydrogen-like model with a calculated band mass of 0.73 free-electron masses binds it by roughly 0.04 eV.", "At a charge of −1, it has 4 F at 2.02 Å, where Sr had 4 F at 2.48 Å and 4 As at 3.32 Å (of which 4 As are now 3.98 Å away), and lies 1.1 Å off the site.", "F₂ is taken as no richer than at 1000 K and 1 bar, and all else is at 0 K. With the Fermi level less than 0.35 eV below the conduction-band bottom its energy is below zero, so it would form until it had pushed the Fermi level back.", "The remaining notes are on the crystal's structure and ground state.", "At its size, the gap in r²SCAN is typically 20 to 40% too narrow, by our tests, and can be under half the real one."]}, "run_times": {"this_property": ["Our DFT code, r²SCAN single point (8 atoms, 64 k-points): 6 s on 4 vCPUs (AMD EPYC).", "Our DFT code, HSE06 single point (8 atoms, 147 k-points): 24 s on 16 vCPUs (AMD EPYC).", "Our DFT code, r²SCAN single point with band energies (8 atoms, 128 k-points, bands at 4 k-points): 12 s on 4 vCPUs (Intel Xeon).", "Our DFT code, r²SCAN DFPT Γ-point phonons, permittivity and Born charges with their ground state (8 atoms, 144 k-points, 1,152-point k-mesh for the density and further k-points of its own for the field's response): 74 s on 16 vCPUs (AMD EPYC).", "pydefect, finite-size charge corrections, 6 runs: 2 s each on 4 vCPUs (Intel Xeon), summing to 12 s.", "Its runs, timed or not, include those on the perfect crystal, and any on an element, but not those behind its hull of competing phases."]}}